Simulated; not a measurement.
{"formula": "ZnMnF5", "space_group": "P2_1/c", "property": "orbital make-up of the electronic states", "method": {"name": "r²SCAN+U (U = 1.7 eV on Mn), with Löwdin's projections of the states", "program": "our DFT code", "known_error": "In our tests on eleven compounds of Cr to Ni, VASP's U, which acts on other orbitals than our DFT code's, gave the d states 1 to 9 points more of the valence edge, in one made the lowest empty state another band's, and moved the d states' centre up by up to 0.4 eV and the anion's p down by up to 0.6 in the five where those were compared, while another choice of orbitals often changes a share by 10 to 60% of itself."}, "notes": ["Our DFT code projects the states on free atoms' orbitals, made orthogonal by Löwdin's method, and our own script averages over energy, so counts and shares are approximate.", "A shell's centre is the mean energy of the middle 80% of its filled states, over all its element's atoms, and its marks are the means around their 10% and 90% points. Its count includes its share of the bonds, so a formally empty shell has one too.", "What a shell has below the lowest energy that is counted, as in the 2s bands of N, O and F, is left out, so its count can be short.", "In our tests against measurement (in arXiv:1505.05245 and arXiv:2007.11150), r²SCAN put the d states of Zn and Cd 1.6 to 3.2 eV too high.", "Energies are from the valence-band top, and states are counted down to −12 eV, or −17 for Zn 3d. A shell may have gaps between its marks, so its centre is a mean and needn't be a level. Weight in a distant band can pull a mark far out, and the centre too.", "The U lowers the filled states of the shell that it acts on and raises the empty ones, so these figures depend on its size.", "The shares of the highest filled and the lowest empty state are means over any states that are degenerate with them. Those within 0.3 eV can differ, since a flatter band nearby can outweigh that state.", "The rest of the states lies in shells that aren't named, such as most elements' outer s, or in no orbital, as between the atoms. Most metals' empty p shells aren't projected on, so their neighbours' counts and shares take in part of that weight.", "The remaining notes are on the crystal's structure and ground state.", "In our tests on five chlorides and bromides, the gap in r²SCAN with a U was up to 1.5 eV too narrow. We have tested no fluoride, whose gap may be several eV too narrow.", "r²SCAN+U can choose the wrong magnetic order, or give one to a crystal that really has none."], "caution": "The crystal's structure or ground state is in some doubt; see the notes after the results.", "structure": {"cell": {"a": 5.005, "b": 9.478, "c": 7.756, "beta": 110.43}, "sites": [["Zn", "4e", 0.0264, 0.0124, 0.2268], ["Mn", "4e", 0.3873, 0.2409, 0.6272], ["F", "4e", 0.0781, 0.1215, 0.6136], ["F", "4e", 0.1412, 0.112, 1.0081], ["F", "4e", 0.3038, 0.6411, 0.3455], ["F", "4e", 0.3131, 0.161, 0.3589], ["F", "4e", 0.3752, 0.6019, 0.7487]], "relaxed_in": "r²SCAN+U (U = 1.7 eV on Mn)", "starting_structure": "a calculated one from the Materials Project"}, "values": {"filled_shells": {"Zn 3d": {"electrons_per_atom": 9.9, "centre_eV": -3.76, "lower_mark_eV": -5.5, "upper_mark_eV": -1.9}, "Mn 3d": {"electrons_per_atom": 4.7, "centre_eV": -3.24, "lower_mark_eV": -5.8, "upper_mark_eV": -0.6}, "F 2p": {"electrons_per_atom": 5.7, "centre_eV": -3.43, "lower_mark_eV": -5.7, "upper_mark_eV": -1.7}}, "shares_within_0.3_eV_of_the_valence_band_top_percent": {"Mn 3d": 51, "F 2p": 42, "Zn 3d": 3, "the rest": 3}, "shares_within_0.3_eV_of_the_conduction_band_bottom_percent": {"Mn 3d": 64, "F 2p": 28, "Zn 3d": 1, "the rest": 7}, "shares_of_the_highest_filled_state_percent": {"Mn 3d": 49, "F 2p": 44, "Zn 3d": 3, "the rest": 3}, "shares_of_the_lowest_empty_state_percent": {"Mn 3d": 66, "F 2p": 25, "Zn 3d": 1, "the rest": 9}}, "ground_state": {"method": "r²SCAN+U", "program": "our DFT code", "energy_above_hull_meV_per_atom": 34, "magnetic_order": "antiferromagnetic"}, "notes_on_the_results": {"notes": ["The remaining notes are on the crystal's structure and ground state.", "The electrons with a U may settle in several states, and this is the lowest that a search found in this cell."]}, "run_times": {"this_property": ["Our DFT code, r²SCAN+U single point with density of states (56 atoms, 36 k-points, 288-point k-mesh for the density of states, spin-polarised): 10 min on 16 vCPUs (Intel Xeon)."]}}